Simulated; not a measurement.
{"formula": "V2Ni4Pt3", "space_group": "P-1", "property": "magnetic ground state among collinear orders", "method": {"name": "r²SCAN", "program": "dft", "known_error": "On metals of V to Ni other than oxides and halides in our tests, it told rightly whether a magnet has a net moment or is an antiferromagnet in 82 of 96, made strong magnets' net moments 14% too large on average, and gave moments to 13 of 22 that have no magnetic order. Its competing phases and elements may have used any of our builds. Put on one zero, their energies agreed within 0.13 meV per atom in nine of ten, but about one magnetic run in fifty ended in another state."}, "notes": ["The moments are spins alone, and a site's is that within a sphere whose radius is about 0.4 of its atom's shortest bond.", "A label such as Ni1 counts that element's sites, in the structure's order.", "The values with spin–orbit coupling rest on a further run, with no atom moved and the spins started along c. All the others leave it out.", "Moments that are too large can reverse the polarisation's sign, as they do in iron.", "In our tests r²SCAN made most magnetic metals' net moments too large, a few by over half. A weak moment can be several times too large, and even a large one may not be real."], "caution": "Some of these results are doubtful; see the notes after them.", "structure": {"cell": {"a": 4.463, "b": 4.548, "c": 6.862, "alpha": 71.93, "beta": 72.9, "gamma": 60.72}, "sites": [["V", "2i", 0.2462, 0.5476, 0.3248], ["Ni", "2i", 0.102, 0.78, 0.6592], ["Ni", "2i", 0.3271, 0.349, 0.9975], ["Pt", "1a", 0, 0, 0], ["Pt", "2i", 0.4375, 0.126, 0.666]], "relaxed_in": "r²SCAN", "starting_structure": "a calculated one from the Alexandria database"}, "values": {"magnetic_order": "ferromagnetic", "kind_of_order_is_decided_in_this_method": false, "net_moment_μB_per_formula_unit": 0.99, "magnetisation_T": 0.1, "site_moments_μB": {"V": -0.09, "Ni1": 0.12, "Ni2": 0.44, "Pt1": 0.13}, "spin_polarisation_at_fermi_level_percent": -29, "with_spin_orbit": {"sizes_of_spin_moments_μB": {"Ni": {"from": 0.09, "to": 0.37}}, "net_spin_moment_μB_per_formula_unit": 0.83}, "without_it_on_the_same_k_points": {"sizes_of_spin_moments_μB": {"Ni": {"from": 0.12, "to": 0.43}}, "net_spin_moment_μB_per_formula_unit": 1.0}, "list_of_orders": [{"order": "parallel spins", "energy_meV_per_magnetic_atom": 0}, {"order": "spins opposed in none of the Ni2–Ni2 pairs at 2.54 Å and all at 6.40 Å", "energy_meV_per_magnetic_atom": 1.2}, {"order": "spins opposed in half of the Ni2–Ni2 pairs at 2.54 Å, half of the Ni2–V pairs at 2.54 Å and all of the Ni2–Ni2 pairs at 6.40 Å (0.2 μB on Ni)", "energy_meV_per_magnetic_atom": 3.5}]}, "ground_state": {"method": "r²SCAN", "program": "dft", "energy_above_hull_meV_per_atom": 81}, "notes_on_the_results": {"notes": ["By their coarse meshes of k-points, the list's energies can be several meV off.", "The polarisation is averaged over about 0.1 eV, and is negative since it favours the minority spin.", "The magnetic order is undecided, since the lowest states are too close to rank with confidence. One of them has opposed spins and no net moment, and the values are for another. DFT often gives a metal weak moments that the real one lacks, so this one's may not be real.", "This is the lowest state found from 17 collinear starts. The list's distances and energies, per magnetic atom, are from rougher runs with fewer k-points, on the structure relaxed from parallel spins. With the full k-points, and relaxed only where that promised a gain, the best other state lies 1.8 meV per magnetic atom higher. The list leaves out further states, from +3.5 up. The atoms that count as magnetic here are half of the Ni."]}}